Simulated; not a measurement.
{"formula": "LaSc2Pd2", "space_group": "I4/mmm", "property": "relaxed structure and formation energy", "method": {"name": "r²SCAN", "program": "dft", "known_error": "On alloys and other crystals with few anions or none in our tests, it missed measured formation enthalpies by 0.05 eV per atom and volumes by 1.5% on average. Its competing phases and elements may have used any of our builds. Put on one zero, their energies agreed within 0.13 meV per atom in nine of ten, but about one magnetic run in fifty ended in another state."}, "notes": ["A learned potential took the relaxation's first steps, and DFT finished it. No distortion of lower symmetry was looked for, except any that an order of spins or orbitals brings, so the crystal may be unstable against one.", "The hull is built from a list of measured and predicted phases of these elements, in the same method. Most of those were relaxed by a learned potential and then loosely by DFT, which in a few left the potential's cell as it was.", "In our tests the cohesive energies of 22 transition metals missed by 0.4 eV per atom on average, and a compound carries its elements' errors in proportion.", "The states at the Fermi level are averaged over about 0.1 eV.", "The formation energy is relative to double hcp La, hcp Sc (ferromagnetic in r²SCAN, unlike the real metal; the moments lower that metal by about 40 meV per Sc atom) and fcc Pd (ferromagnetic in r²SCAN, unlike the real metal; the moments lower that metal by about 10 meV per Pd atom).", "Our list of phases has no other structure of this formula, so none was compared."], "values": {"formation_energy_eV_per_atom": -0.656, "energy_above_hull_meV_per_atom": 82, "cohesive_energy_eV_per_atom": 4.69, "band_gap_eV": 0.0, "states_at_fermi_level_per_eV_per_atom": 1.29, "unenhanced_sommerfeld_coefficient_mJ_per_K2_per_mol_of_atoms": 3.03, "density_g_per_cm3": 6.32, "volume_Å3_per_atom": 23.2, "magnetic_order": "none", "dimensions_of_bonding": 3, "is_polar": false, "nearest_neighbours_Å": {"Pd–Pd": 2.72, "Sc–Pd": 2.72, "La–Pd": 3.43}, "neighbours": {"La": "8 Pd at 3.43 Å and 8 Sc at 3.68 Å", "Sc": "4 Pd at 2.72 Å, 4 Sc at 3.15 Å and 4 La at 3.68 Å [distorted cuboctahedron]", "Pd": "1 Pd at 2.72 Å, 4 Sc at 2.72 Å and 4 La at 3.43 Å"}, "lowest_mixture_of_other_formulas": [{"formula": "ScPd", "space_group": "Pm-3m", "share_of_atoms": 0.457, "formation_energy_eV_per_atom": -0.908, "structure_is_from": "the Materials Project"}, {"formula": "La7Pd3", "space_group": "P6_3mc", "share_of_atoms": 0.286, "formation_energy_eV_per_atom": -0.534, "structure_is_from": "the Materials Project"}, {"formula": "Sc2Pd", "space_group": "Fd-3m", "share_of_atoms": 0.257, "formation_energy_eV_per_atom": -0.662, "structure_is_from": "the Materials Project"}], "energy_above_that_mixture_meV_per_atom": 82}, "structure": {"cell": {"a": 4.449, "c": 11.722}, "sites": [["La", "2a", 0, 0, 0], ["Sc", "4d", 0, 0.5, 0.25], ["Pd", "4e", 0, 0, 0.3841]], "relaxed_in": "r²SCAN", "before_relaxation": {"source": "a calculated one from the Alexandria database", "space_group": "I4/mmm", "cell": {"a": 4.459, "c": 11.765}, "sites": [["La", "2a", 0, 0, 0], ["Sc", "4d", 0, 0.5, 0.25], ["Pd", "4e", 0, 0, 0.3845]]}}, "notes_on_the_results": {"notes": ["No lower state came from starting with parallel or opposed spins. The first, coarse run had moments, which died in the relaxation."]}, "run_times": {"relaxation_and_ground_state": ["The learned potential PET-MAD, first guess at the structure, which DFT may not use (5 atoms): 11 s on 4 vCPUs (Intel Xeon).", "r²SCAN single point, 14 runs: from 6 s (5 atoms, 256 k-points, light settings) to 37 s (5 atoms, 256 k-points, spin-polarised, light settings) on 4 vCPUs, summing to 4.2 min.", "r²SCAN single point (10 atoms, 144 k-points, spin-polarised, light settings): 10 s on 16 vCPUs (AMD EPYC).", "r²SCAN relaxation, 2 runs (5 atoms, 400 k-points, spin-polarised, 4 steps): 15 to 31 s each on 16 vCPUs (Intel Xeon).", "r²SCAN single point with band energies (5 atoms, 400 k-points, bands at 184 k-points): 36 s on 4 vCPUs (Intel Xeon).", "Together these used 35 vCPU-minutes."]}}